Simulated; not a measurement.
{"material": "amorphous SiO₂/largely crystalline HfO₂ with an oxide layer of 50% Ge and 50% Ra", "family": "dipole layers between amorphous silica and largely crystalline hafnia", "design": {"dopant": "Ra", "codopant": "Ge", "share": 50}, "added_cations_1e14_per_cm2": {"Ge": 3.63, "Ra": 3.63}, "method": "Learned potentials made this structure. NEP89 quenched the two films, and PET-MAD relaxed them, and then, with every mass set to 25 u, melted the middle of the stack at 5000 K, held it at 3200 K for 4.5 ps, cooled it to 1400 K in 9 ps and then to 100 K, and relaxed it. r²SCAN at 500 eV (PAW, Γ point, dipole correction) then relaxed it for up to 12 steps, towards 0.12 eV/Å. Atoms tagged 0 stayed where the potentials put them, and those tagged 2 moved as one body. The undoped stacks' and crystalline oxides' values were calculated beforehand in the DFT code, with the same PAW files. A threshold shift is the vacuum step of a blank, which is the same stack with a layer of HfO₂, less this stack's.", "check_against_measurements": "This method missed its check: for six elements, differences between mean shifts were 0.32 V off, where 0.25 was allowed and predicting no change gives 0.44. That supports a large change's direction, and not its size. The other quantities are unchecked. No measured shift was compared for Ge. No measured shift was compared for Ra.", "limits": "There is no silicon channel, gate metal or fixed charge, and the layer was put at the interface by hand. The potentials have no explicit long-range electrostatics. PET-MAD's energies favour large dipoles more than r²SCAN's do, so it probably exaggerates differences between layers. The slab's free faces can set its gap. The melt's height is fixed by an assumed volume for each oxide, which the added thickness mostly repeats.", "note": "This is one small glass. Its step scatters from glass to glass by 0.6 to 1.2 V, depending on the layer, so only the mean of many is a prediction. A state's shares are as the DFT code divides it among the atoms, and another division would give other shares.", "zero_of_the_shifts": "The blank only adds HfO₂ to HfO₂, which should shift nothing, yet its vacuum step lies 0.26 ± 0.05 V from that of the stack with no layer, for an unknown cause. So the zero of these shifts is unsure by about that much, and those from the blank were mostly more negative than the measured ones.", "threshold_shift_of_all_cells_V": {"mean": -0.895, "standard_error": 0.082, "cells": 118, "mean_from_the_stack_with_no_layer": -0.644}, "r2SCAN": {"vacuum_step_hafnia_less_silica_eV": -0.598, "slab_gap_eV": 3.88, "highest_filled_state_shares": {"O": 0.9, "Si": 0.0, "Hf": 0.0, "Ra": 0.08, "Ge": 0.02}, "lowest_empty_state_shares": {"O": 0.63, "Si": 0.13, "Hf": 0.02, "Ra": 0.04, "Ge": 0.19}, "threshold_shift_V": -1.243, "largest_force_left_eV_per_angstrom": 0.112, "dopants": {"Ge": {"effective_coordination_number": 3.86, "oxygen_bond_angstrom": 1.755, "share_of_its_oxygens_on_Si": 0.2, "share_of_its_oxygens_on_Hf": 0.47}, "Ra": {"effective_coordination_number": 7.07, "oxygen_bond_angstrom": 2.933, "share_of_its_oxygens_on_Si": 0.11, "share_of_its_oxygens_on_Hf": 0.63}}, "Si_O_Si_bridges": 46, "oxygens_on_one_Si": 4, "O_O_bonds": 0}, "structure_from_the_learned_potentials": {"cell_angstrom": [10.5, 10.5, 30.0], "elements": "O Si O Si O O Si Si O Si O Si O O O O Si O O O O Si Si O O O Si O O O O O Si O O O O Si O O O O Si O O Si Si Si O O O Si O O Si O O O O O O Si Si O O O O O Si Si Si Si O Hf O O Hf O O O Hf Hf O O O Hf O Hf O Hf O O Hf O O O O Hf O O O O O Hf Hf O O Hf Hf O O Hf Hf O Hf O O Hf O O O O O O O O Hf O Hf O Hf O O O O O O Hf O O O Hf Hf Hf O Ra O O Ge Ge O O Ge O Ge O Ra O O O O Ra Ra O", "tags": "00111000011111000101011110011001010101110110101111110011011000000000001111222222211212111121222212111111212122222222212111122221112212121111211111111111111111111111", "positions_angstrom": [[10.264, 2.8, 5.564], [2.263, 7.018, 7.109], [4.493, 5.45, 12.387], [7.179, 0.671, 12.26], [4.251, 7.397, 10.745], [3.798, 2.827, 8.354], [10.419, 5.594, 7.604], [8.931, 3.667, 6.073], [3.517, 6.931, 6.106], [5.362, 6.35, 11.299], [5.647, 1.973, 9.864], [4.137, 2.615, 9.917], [8.204, 4.699, 12.149], [4.762, 10.028, 10.621], [2.628, 7.058, 8.689], [5.298, 7.05, 7.93], [6.586, 6.3, 8.522], [7.979, 10.074, 13.165], [7.691, 7.498, 8.587], [8.937, 6.634, 10.714], [1.378, 5.684, 6.926], [1.404, 0.058, 12.58], [4.182, 0.41, 11.835], [9.022, 2.781, 10.135], [0.855, 0.314, 11.057], [4.754, 1.205, 6.412], [3.985, 2.627, 6.749], [7.279, 0.176, 10.703], [1.289, 1.416, 13.442], [5.816, 10.239, 8.383], [1.142, 0.468, 6.194], [4.054, 2.692, 20.797], [9.658, 3.0, 8.634], [3.008, 10.178, 12.665], [2.437, 2.69, 6.201], [2.307, 3.908, 12.973], [10.167, 6.987, 8.381], [8.163, 6.332, 12.084], [3.72, 4.028, 10.535], [5.569, 0.786, 12.685], [7.506, 3.908, 5.287], [1.704, 8.421, 10.656], [5.926, 0.351, 9.832], [3.308, 9.922, 7.505], [10.335, 3.294, 12.37], [5.055, 7.336, 6.342], [0.671, 9.534, 10.079], [9.09, 7.57, 9.42], [6.135, 5.713, 9.988], [7.93, 2.107, 12.443], [9.63, 8.983, 10.004], [3.091, 4.768, 11.836], [1.452, 8.335, 6.601], [1.031, 9.946, 8.601], [2.693, 7.203, 10.29], [3.441, 1.652, 11.061], [5.306, 8.948, 6.119], [2.155, 5.93, 11.179], [6.635, 6.901, 12.152], [5.923, 6.235, 5.477], [10.247, 4.506, 8.787], [1.723, 9.815, 7.179], [6.281, 4.722, 6.048], [6.855, 5.044, 7.537], [4.933, 3.802, 6.12], [8.547, 2.899, 7.456], [9.44, 5.187, 6.383], [0.447, 2.175, 8.049], [0.943, 2.064, 6.48], [4.836, 10.209, 7.077], [0.96, 3.046, 13.518], [8.871, 3.245, 11.712], [7.477, 4.21, 17.217], [0.622, 9.509, 19.25], [0.63, 6.505, 24.65], [0.625, 8.946, 24.711], [9.38, 2.558, 24.288], [2.376, 6.554, 22.691], [4.126, 6.503, 24.648], [2.377, 1.306, 22.707], [2.376, 7.8, 24.28], [4.029, 4.135, 19.314], [0.542, 3.255, 15.034], [9.376, 9.279, 22.898], [5.893, 0.39, 18.982], [5.879, 2.558, 24.289], [9.444, 2.981, 18.926], [5.873, 1.645, 20.618], [9.447, 5.493, 19.034], [2.358, 6.86, 20.543], [5.874, 6.558, 22.69], [5.939, 5.622, 18.868], [0.629, 5.141, 23.173], [2.377, 4.024, 22.892], [7.628, 8.946, 24.713], [0.627, 3.703, 24.708], [7.556, 0.181, 21.046], [9.377, 7.802, 24.281], [4.333, 4.268, 17.207], [4.083, 7.932, 20.837], [7.668, 7.923, 20.846], [5.999, 6.355, 16.025], [2.43, 0.276, 19.071], [9.402, 6.855, 20.571], [4.127, 10.393, 23.189], [0.64, 0.18, 20.991], [9.38, 6.554, 22.694], [0.636, 4.193, 19.439], [7.628, 10.394, 23.191], [5.879, 4.029, 22.894], [7.628, 1.261, 24.666], [2.378, 2.556, 24.289], [0.627, 10.393, 23.19], [9.381, 4.024, 22.89], [7.63, 5.14, 23.171], [0.63, 1.259, 24.666], [4.125, 8.945, 24.709], [9.395, 1.584, 20.616], [4.128, 1.259, 24.665], [7.694, 2.692, 20.821], [4.178, 5.413, 20.94], [2.193, 9.578, 15.221], [9.31, 0.266, 19.146], [5.878, 9.283, 22.902], [7.631, 3.703, 24.704], [5.878, 1.31, 22.707], [5.876, 7.801, 24.28], [2.409, 8.261, 18.926], [7.678, 9.414, 19.409], [2.304, 2.974, 18.918], [4.127, 5.14, 23.172], [2.376, 9.279, 22.898], [7.597, 5.412, 20.971], [9.378, 1.305, 22.708], [0.631, 7.961, 20.725], [7.625, 6.506, 24.644], [0.632, 2.736, 20.844], [2.362, 1.574, 20.59], [0.618, 5.421, 21.042], [4.176, 0.179, 21.022], [4.126, 3.702, 24.705], [7.695, 4.133, 19.362], [4.08, 9.412, 19.387], [5.874, 6.856, 20.572], [9.523, 9.232, 15.225], [3.434, 7.265, 16.158], [0.414, 9.32, 13.0], [0.747, 7.376, 16.306], [5.956, 10.471, 17.156], [9.288, 8.96, 13.515], [0.474, 10.163, 17.289], [5.991, 1.335, 16.154], [5.908, 5.022, 17.081], [4.402, 9.625, 17.234], [0.72, 9.068, 15.944], [2.301, 5.478, 19.05], [8.864, 1.756, 16.362], [8.902, 7.237, 13.278], [9.355, 8.238, 18.953], [5.877, 3.126, 19.187], [5.871, 8.337, 19.155], [2.947, 1.472, 16.304], [8.692, 6.884, 16.577], [7.453, 9.577, 17.284]]}, "structure_after_r2SCAN": {"cell_angstrom": [10.5, 10.5, 30.0], "elements": "O Si O Si O O Si Si O Si O Si O O O O Si O O O O Si Si O O O Si O O O O O Si O O O O Si O O O O Si O O Si Si Si O O O Si O O Si O O O O O O Si Si O O O O O Si Si Si Si O Hf O O Hf O O O Hf Hf O O O Hf O Hf O Hf O O Hf O O O O Hf O O O O O Hf Hf O O Hf Hf O O Hf Hf O Hf O O Hf O O O O O O O O Hf O Hf O Hf O O O O O O Hf O O O Hf Hf Hf O Ra O O Ge Ge O O Ge O Ge O Ra O O O O Ra Ra O", "tags": "00111000011111000101011110011001010101110110101111110011011000000000001111222222211212111121222212111111212122222222212111122221112212121111211111111111111111111111", "positions_angstrom": [[10.264, 2.8, 5.564], [2.263, 7.018, 7.109], [4.524, 5.398, 12.346], [7.2, 0.643, 12.227], [4.271, 7.386, 10.746], [3.798, 2.827, 8.354], [10.419, 5.594, 7.604], [8.931, 3.667, 6.073], [3.517, 6.931, 6.106], [5.382, 6.33, 11.299], [5.653, 1.976, 9.85], [4.142, 2.601, 9.916], [8.236, 4.684, 12.151], [4.782, 10.012, 10.6], [2.628, 7.058, 8.689], [5.298, 7.05, 7.93], [6.586, 6.3, 8.522], [7.963, 9.993, 13.077], [7.691, 7.498, 8.587], [8.933, 6.619, 10.703], [1.378, 5.684, 6.926], [1.432, 0.003, 12.596], [4.196, 0.377, 11.822], [9.058, 2.779, 10.145], [0.877, 0.291, 11.069], [4.754, 1.205, 6.412], [3.985, 2.627, 6.749], [7.303, 0.18, 10.657], [1.359, 1.382, 13.404], [5.816, 10.239, 8.383], [1.142, 0.468, 6.194], [3.987, 2.745, 20.902], [9.658, 3.0, 8.634], [3.03, 10.114, 12.618], [2.437, 2.69, 6.201], [2.325, 3.862, 12.911], [10.167, 6.987, 8.381], [8.192, 6.319, 12.096], [3.714, 4.018, 10.497], [5.593, 0.763, 12.644], [7.506, 3.908, 5.287], [1.721, 8.41, 10.642], [5.935, 0.357, 9.826], [3.308, 9.922, 7.505], [10.335, 3.248, 12.438], [5.055, 7.336, 6.342], [0.683, 9.525, 10.086], [9.091, 7.568, 9.424], [6.141, 5.702, 9.976], [7.936, 2.08, 12.415], [9.643, 8.975, 10.001], [3.108, 4.743, 11.813], [1.452, 8.335, 6.601], [1.031, 9.946, 8.601], [2.712, 7.194, 10.294], [3.459, 1.625, 11.046], [5.306, 8.948, 6.119], [2.177, 5.924, 11.177], [6.656, 6.877, 12.147], [5.923, 6.235, 5.477], [10.247, 4.506, 8.787], [1.723, 9.815, 7.179], [6.281, 4.722, 6.048], [6.855, 5.044, 7.537], [4.933, 3.802, 6.12], [8.547, 2.899, 7.456], [9.44, 5.187, 6.383], [0.447, 2.175, 8.049], [0.943, 2.064, 6.48], [4.836, 10.209, 7.077], [1.024, 2.992, 13.527], [8.897, 3.222, 11.734], [7.42, 4.224, 17.329], [0.567, 9.551, 19.329], [0.574, 6.572, 24.742], [0.569, 9.013, 24.804], [9.324, 2.626, 24.381], [2.32, 6.621, 22.783], [4.07, 6.57, 24.74], [2.321, 1.373, 22.799], [2.32, 7.867, 24.372], [3.961, 4.179, 19.42], [0.738, 3.186, 15.07], [9.321, 9.346, 22.99], [5.837, 0.448, 19.083], [5.823, 2.625, 24.381], [9.402, 3.028, 19.041], [5.817, 1.705, 20.716], [9.385, 5.548, 19.134], [2.303, 6.916, 20.633], [5.818, 6.625, 22.783], [5.907, 5.68, 18.953], [0.573, 5.208, 23.265], [2.321, 4.091, 22.984], [7.572, 9.014, 24.806], [0.572, 3.77, 24.8], [7.507, 0.241, 21.142], [9.321, 7.869, 24.374], [4.263, 4.29, 17.33], [4.022, 7.987, 20.934], [7.615, 7.981, 20.949], [5.9, 6.312, 16.074], [2.366, 0.32, 19.173], [9.348, 6.914, 20.657], [4.071, 10.46, 23.282], [0.573, 0.239, 21.076], [9.324, 6.621, 22.787], [0.576, 4.242, 19.55], [7.573, 10.461, 23.284], [5.823, 4.096, 22.986], [7.573, 1.328, 24.758], [2.322, 2.623, 24.382], [0.571, 10.46, 23.282], [9.325, 4.091, 22.982], [7.575, 5.208, 23.263], [0.575, 1.326, 24.758], [4.069, 9.012, 24.802], [9.343, 1.643, 20.703], [4.073, 1.326, 24.757], [7.643, 2.75, 20.917], [4.127, 5.47, 21.035], [2.091, 9.655, 15.205], [9.249, 0.333, 19.22], [5.823, 9.35, 22.994], [7.575, 3.77, 24.796], [5.822, 1.377, 22.799], [5.821, 7.868, 24.372], [2.351, 8.301, 19.019], [7.622, 9.468, 19.514], [2.234, 3.018, 19.034], [4.071, 5.207, 23.265], [2.32, 9.346, 22.991], [7.54, 5.47, 21.068], [9.322, 1.372, 22.801], [0.58, 8.025, 20.814], [7.57, 6.573, 24.736], [0.576, 2.803, 20.968], [2.297, 1.628, 20.681], [0.565, 5.488, 21.139], [4.12, 0.237, 21.12], [4.071, 3.769, 24.798], [7.65, 4.188, 19.452], [4.017, 9.466, 19.489], [5.823, 6.902, 20.66], [9.472, 9.34, 15.213], [3.32, 7.254, 16.39], [0.41, 9.277, 12.973], [0.645, 7.42, 16.317], [5.867, 10.509, 17.259], [9.294, 8.947, 13.526], [0.422, 10.169, 17.346], [5.926, 1.348, 16.233], [5.851, 5.017, 17.172], [4.323, 9.669, 17.36], [0.66, 9.106, 15.962], [2.25, 5.532, 19.145], [8.812, 1.626, 16.574], [8.927, 7.224, 13.276], [9.296, 8.299, 19.065], [5.816, 3.186, 19.317], [5.817, 8.395, 19.278], [2.821, 1.509, 16.405], [8.542, 6.996, 16.702], [7.386, 9.633, 17.39]]}, "run_times": ["melt and quench of 2 cells with the learned potential PET-MAD, 64 runs (164 atoms): 2,034 to 4,594 s each on 4 vCPUs (AMD EPYC, Intel Xeon).", "r²SCAN relaxation, 128 runs (164 atoms): 271 to 3,019 s each on 16 vCPUs (AMD EPYC, Intel Xeon).", "HSE06 single point, 4 runs (164 atoms): 438 to 837 s each on 16 vCPUs (AMD EPYC, Intel Xeon)."]}